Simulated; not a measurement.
{"title": "HF splitting its H–F bond, from starts over Hf and O, on aminated monoclinic HfO₂(001), with 3.8 bridging NH₂ and 3.8 bridging OH per nm²", "sort": "an etchant's dissociation", "process": "chemical etching, by neutral molecules or atoms in a vacuum, with no ions, light or solvent", "equation": "the surface + HF(g) → F (on 1 Hf) + H (on 1 O)", "notation": "A star marks an atom that is bound to the rest of the solid, a dot a dangling bond, and (g) one molecule or atom in the gas.", "surface": "aminated monoclinic HfO₂(001), with 3.8 bridging NH₂ and 3.8 bridging OH per nm².", "molecules": ["HF, hydrogen fluoride"], "series": [{"series": "A molecule parts over two of the surface's atoms (the proton's relay: none; the surface: aminated monoclinic HfO₂(001), with 3.8 bridging NH₂ and 3.8 bridging OH per nm²; the atoms to which its halves are drawn: Hf and O)", "what_changes": "the etchant", "here": "HF"}, {"series": "A molecule parts over two of the surface's atoms (the etchant: HF; the proton's relay: none; the atoms to which its halves are drawn: a cation and O)", "what_changes": "the surface and its site", "here": "aminated monoclinic HfO₂(001), with 3.8 bridging NH₂ and 3.8 bridging OH per nm²; Hf and O"}], "method": {"slab": "The slab was cut from the bulk crystal, with 4 trilayers, of which the lowest is held. NH₃ was split on it, at places that were sought with the learned potential PET-MAD and ranked in r²SCAN+rVV10. Its back has the same ending, which is held too. For this record DFT relaxed all but the 40 held atoms of the slab's 128 (Hf₃₂N₈H₂₄O₆₄), in a periodic cell of 10.18 by 10.37 Å at 90° (1.06 nm²) that is 27.5 Å high.", "dft": "Plane-wave PAW DFT, with a cutoff of 570 eV (around which the plane waves fade out), the Γ point alone, Gaussian smearing of 0.01 eV and a dipole correction. Each gas is one molecule in a box, at the same cutoff. Structures were converged on r²SCAN+rVV10's own forces, to 0.03 eV/Å unless a doubt says otherwise, by our optimiser, in which a learned potential only chooses the next point. Each energy is then a single point with a search for lower electronic states, magnetic ones included. The values in HSE06-D3(BJ), rev-vdW-DF2, RPBE and ωB97M-V are such single points on r²SCAN+rVV10's structures, and not those methods' own minima or saddles. RPBE has no dispersion term, so can put a state that dispersion binds, as it does a large adsorbed molecule, far too high.", "search": "Paths were searched with the potential PET-MAD (PET-MAD-S 1.6, learned from r²SCAN without spin), with D3(BJ) added. From 4 choices of reacting atoms it relaxed 154 poses with the bonds half made, tried to climb from 5 of them to saddles, and drove the bonds from 16 other starts, and found 17 paths, repeats included. The choices were of these sorts: over two bonded atoms; over two atoms that aren't bonded. 2 of the lowest paths were then tried in DFT. The record gives one that runs downhill from the gas if there is one, and otherwise the lowest, preferring those without side reactions. A lower path, or another reaction altogether, may exist. Any barrier between the gas and the path's start wasn't searched for in DFT. Beside those counts, a second search from 24 new starts, with another learned potential, offered DFT two further paths. The path that is given came from it.", "zero_point_terms": "They are harmonic, from the vibrations of 15 atoms at and around the reacting bonds, with all the others held.", "warnings": "The optimiser's points go through the program's interface for dynamics, which can warn of a trajectory's energy whenever the search jumps to an unrelated structure. A real change of electronic state at a given structure shows against its single point, and is then listed as a doubt."}, "known_errors": ["This sort of step hasn't been checked against measurements. Where 17 saddles from the same search were set against experiments, mostly for small molecules on silicon and metals, r²SCAN+rVV10's energy from the gas was off by 0.38 eV on average (70% of their mean size), and too low in 16.", "In a random 44 steps with a whole barrier, a harder search from another seed moved that by a mean 0.04 eV (3%), and lowered no highest saddle by over 0.05 eV, but in two it found only a barrier 0.3 or 0.5 eV (5 or 48%) higher. Of eight with a partial or stray path, it lowered one by 1.05 eV (75% of those barriers' mean). Of 11 with no barrier, it gave a saddle in one. ", "Energies are electronic ones, extrapolated to no smearing, with no zero-point, thermal or entropy terms and no spin–orbit coupling. They hold for this slab and coverage, and the slab's size wasn't varied for this case."], "reacting_bonds": {"mechanism_searched": "The molecule's F is drawn towards Hf, but may end elsewhere. Its H is drawn towards O, but may end elsewhere.", "site_and_mechanism": "over two atoms that aren't bonded", "bonds_to_break": ["F129–H130"], "pairs_that_the_search_drew_together": ["Hf101–F129", "O116–H130"]}, "outcome": "No barrier was found along this path. DFT followed it downhill to the reacted state. It starts 0.24 eV below the reactants apart, with the gas's nearest atom 2.7 Å from one of the surface's.", "values": [{"quantity": "barrier from the path's start to its end", "definition": "No saddle was found, in r²SCAN+rVV10. The other methods didn't test that.", "eV": {"r²SCAN+rVV10": 0.0}}, {"quantity": "reaction energy", "definition": "The energy of the path's end less that of the reactants apart. It's negative where the step releases energy. The product is the minimum in which this path ends, and may not be the lowest.", "eV": {"r²SCAN+rVV10": -1.34, "HSE06-D3(BJ)": -1.2, "rev-vdW-DF2": -1.1, "RPBE": -0.64, "ωB97M-V": -1.32}, "agreement": "The slab's 4 methods with dispersion agree on the sign, and span 0.24 eV, or 18% of r²SCAN+rVV10's value. RPBE, without dispersion, has the same sign as r²SCAN+rVV10.", "zero_point_term_to_add_eV": {"r²SCAN+rVV10": 0.1}}, {"quantity": "reaction energy to the lowest product found", "definition": "The energy of the same bond's splitting, to the lowest product of a separate search over sites and conformers, which a learned potential proposed and DFT relaxed. No path to that product was calculated. This case's series take this value. Its route or site: over two bonded atoms. In it Hf101 is bonded to F129, O95, O107, O89, O114, N117 and O88; O114 is bonded to H130, Hf97 and Hf101; F129 is bonded to Hf101; H130 is bonded to O114.", "eV": {"r²SCAN+rVV10": -1.52, "HSE06-D3(BJ)": -1.39, "rev-vdW-DF2": -1.26, "RPBE": -0.75, "ωB97M-V": -1.51}, "agreement": "The slab's 4 methods with dispersion agree on the sign, and span 0.26 eV, or 17% of r²SCAN+rVV10's value. RPBE, without dispersion, has the same sign as r²SCAN+rVV10."}], "notes": ["DFT's first path had no barrier, and ended on the surface, before anything left, at -1.34 eV from the reactants apart in r²SCAN+rVV10. It then tried the proposed paths whose products the potential put lower. That gave a path whose saddles and end reach -1.52 eV, and whose end, which may be no minimum or may have reacted further, lies at -1.52 eV. It was less sound or not clearly better, so this record gives the first. The first's end lies at -1.34 eV."], "states": {"about": "All of these are r²SCAN+rVV10's, unless a key names another method. An atom's number is its place in the cell, and a bonded neighbour is any atom within about 1.3 times the sum of the covalent radii, which at a saddle can be a mere contact. Energies count from the surface before the step, with any arriving gas far away. Stiff vibrations are the harmonic ones above 1300 cm⁻¹, of the atoms around the reacting bonds alone. A slab's gap and edges are those of the whole thin slab at its k-points, surface states and underside included, so they aren't the material's own. Where a molecule has no bound empty level, its LUMO is a state of its box. The dipole is the whole cell's, and is positive where its positive end is on top.", "in_order": [{"state": "the surface before the step", "is": "a minimum", "stiff_vibrations_per_cm": [1563, 3123, 3501, 3581], "bonded_neighbours_Å": {"Hf101": "O114 1.98, O89 2.05, O95 2.06, O107 2.14, O88 2.20, N117 2.20", "O116": "Hf102 1.98, Hf99 2.02"}, "bader_charges_e": {"Hf101": 2.66, "O116": -1.29}, "gap_eV": {"r²SCAN+rVV10": 4.27, "HSE06-D3(BJ)": 5.37}, "band_edges_from_the_vacuum_eV": {"r²SCAN+rVV10": {"highest_filled": -6.02, "lowest_empty": -1.75}, "HSE06-D3(BJ)": {"highest_filled": -6.7, "lowest_empty": -1.33}}, "dipole_e_Å": -0.01}, {"state": "the arriving gas", "is": "a molecule of HF", "lengths_Å": {"F129–H130": 0.92}, "stiff_vibrations_per_cm": [4095], "bonded_neighbours_Å": {"F129": "H130 0.92", "H130": "F129 0.92"}, "bader_charges_e": {"F129": -0.72, "H130": 0.72}, "homo_lumo_gap_eV": {"r²SCAN+rVV10": 9.73, "HSE06-D3(BJ)": 10.74}}, {"state": "the path's start", "is": "no minimum, but the point from which DFT's free relaxation began, as the potential's search placed it", "energy_eV": -0.24, "lengths_Å": {"F129–H130": 0.93, "Hf101–F129": 4.03, "O116–H130": 2.72}}, {"state": "the path's end", "is": "a minimum", "energy_eV": -1.34, "lengths_Å": {"F129–H130": 1.81, "Hf101–F129": 2.07, "O116–H130": 0.98}, "stiff_vibrations_per_cm": [1565, 3500, 3502, 3578, 3789], "bonded_neighbours_Å": {"Hf101": "O114 1.99, O95 2.10, O89 2.17, O107 2.20, O88 2.32, F129 2.07, N117 2.24", "O116": "H130 0.98, Hf102 2.09, Hf99 2.15", "F129": "Hf101 2.07", "H130": "O116 0.98"}, "bader_charges_e": {"Hf101": 2.72, "O116": -1.32, "F129": -0.79, "H130": 0.64, "sum over the atoms from the gas": -0.15}, "gap_eV": {"r²SCAN+rVV10": 4.19, "HSE06-D3(BJ)": 5.29}, "dipole_e_Å": -0.06}]}, "structures": {"about": "Positions in Å of the reacting groups and the atoms that hold them, with the vacuum along +z. The minima and saddles are r²SCAN+rVV10's. The slab is periodic in its plane, so two bonded atoms may be printed a cell apart.", "the path's start": "O88 7.79 1.28 14.62; O89 8.27 -1.25 14.91; O95 10.04 1.82 15.76; Hf99 11.84 2.76 16.00; Hf101 8.83 0.21 16.24; Hf102 13.91 0.21 16.25; O107 10.69 -0.74 16.70; O114 7.38 1.22 17.14; O116 12.46 1.22 17.18; N117 8.05 -1.36 17.57; F129 10.23 1.09 19.91; H130 11.06 1.19 19.50", "the path's end": "O88 7.79 1.30 14.65; O89 8.31 -1.23 14.98; O95 10.08 1.79 15.66; Hf99 11.81 2.83 15.91; Hf101 8.85 0.28 16.44; Hf102 13.91 0.18 16.22; O107 10.58 -1.06 16.73; O114 7.22 1.18 17.12; O116 12.42 1.24 17.22; N117 7.92 -1.37 17.64; F129 9.88 0.88 18.14; H130 11.64 0.98 17.75"}, "run_times": ["search for the step's paths with the learned potential PET-MAD and D3(BJ) (130 atoms): 1,344 s on 16 vCPUs (Intel Xeon).", "starts for a second search with the learned potential PET-MAD and D3(BJ) (130 atoms): 218 s on 8 vCPUs (Intel Xeon).", "searches for saddles and their ends with a learned potential, and not DFT (130 atoms): 8 s on one shared H100.", "single points on a second search's paths with the learned potential PET-MAD and D3(BJ) (130 atoms): 119 s on 4 vCPUs (AMD EPYC).", "r²SCAN+rVV10 relaxation, with the learned potential PET-MAD choosing the steps, 5 runs (128 to 130 atoms): 62 to 228 s each on 16 vCPUs (AMD EPYC, Intel Xeon).", "r²SCAN+rVV10 single point, with a search for lower electronic states, 9 runs (128 to 130 atoms): 96 to 301 s each on 16 vCPUs (AMD EPYC, Intel Xeon).", "r²SCAN+rVV10 relaxation of a molecule in the DFT code, with the learned potential PET-MAD choosing the steps (2 atoms): 11 s on 8 vCPUs (AMD EPYC).", "r²SCAN+rVV10 single point of a molecule in the DFT code, with a search for lower electronic states (2 atoms): 17 s on 8 vCPUs (AMD EPYC).", "r²SCAN+rVV10 search for saddles and their ends in the DFT code, with the learned potential PET-MAD choosing the steps, 2 runs (130 atoms): 1,709 to 2,163 s each on 16 vCPUs (AMD EPYC).", "search for the lowest product with the learned potential PET-MAD and D3(BJ) (130 atoms): 378 s on 16 vCPUs (AMD EPYC).", "rev-vdW-DF2 single point, with a search for lower electronic states, 3 runs (128 to 130 atoms): 45 to 74 s each on 16 vCPUs (AMD EPYC, Intel Xeon).", "RPBE single point, with a search for lower electronic states, 3 runs (128 to 130 atoms): 39 to 78 s each on 16 vCPUs (AMD EPYC, Intel Xeon).", "HSE06-D3(BJ) single point, with a search for lower electronic states (130 atoms): 473 s on 16 vCPUs (AMD EPYC).", "ωB97M-V single point, with a search for lower electronic states (130 atoms): 1,965 s on 16 vCPUs (Intel Xeon).", "rev-vdW-DF2 single point of a molecule in the DFT code, with a search for lower electronic states (2 atoms): 9 s on 8 vCPUs (AMD EPYC).", "RPBE single point of a molecule in the DFT code, with a search for lower electronic states (2 atoms): 6 s on 8 vCPUs (AMD EPYC).", "HSE06-D3(BJ) single point of a molecule in the DFT code, with a search for lower electronic states (2 atoms): 12 s on 8 vCPUs (AMD EPYC).", "ωB97M-V single point of a molecule in the DFT code, with a search for lower electronic states (2 atoms): 30 s on 8 vCPUs (AMD EPYC).", "HSE06-D3(BJ) single point, with a search for lower electronic states, 2 runs (128 to 130 atoms): 17 to 20 s each on one H200.", "ωB97M-V single point, with a search for lower electronic states, 2 runs (128 to 130 atoms): 42 s each on one H200.", "r²SCAN+rVV10 force constants by finite differences in the DFT code, 5 runs (128 to 130 atoms): 881 to 1,702 s each on 16 vCPUs (AMD EPYC, Intel Xeon).", "r²SCAN+rVV10 force constants by finite differences in the DFT code (2 atoms): 25 s on 8 vCPUs (AMD EPYC).", "rev-vdW-DF2 single points on 2 structures in the DFT code, with a search for lower electronic states (130 atoms): 143 s on 16 vCPUs (AMD EPYC).", "RPBE single points on 2 structures in the DFT code, with a search for lower electronic states (130 atoms): 185 s on 16 vCPUs (Intel Xeon).", "HSE06-D3(BJ) single points on 2 structures in the DFT code, with a search for lower electronic states (130 atoms): 33 s on one H200.", "ωB97M-V single points on 2 structures in the DFT code, with a search for lower electronic states (130 atoms): 84 s on one H200."]}